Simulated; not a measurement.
{"formula": "Fe6GaGe", "space_group": "P4/mmm", "property": "optical response and colour of a metal", "method": {"name": "r²SCAN", "program": "dft", "known_error": "In our tests on 21 metals, its reflectance near 633 nm missed the measured one by 4 percentage points in the median, but by 19 to 28 in copper, TiN and AuAl₂, and in an earlier test by 38 in VN."}, "notes": ["The spectrum is that of independent particles, without local fields or spin–orbit coupling. The free electrons' damping isn't calculated, but taken as 0.1 eV. The transitions between bands are smeared by 0.1 eV, and their lifetimes, which would smooth peaks and dips, are left out.", "A reflectance is a flat surface's at normal incidence, and the colour is that of its mirror reflection in daylight. They and ε are means over polarisations. The film is free-standing and has that mean ε, and the sunlight is AM1.5G. The sphere is far smaller than the wavelength, and a value for a range is a mean over photon energy.", "These are the figures of the magnetic order that is given, and can change much with that order. The plasma energy and colour can be far off if the moments are false.", "The lowest plasmon is taken as the first energy at which ε₁ rises through zero with an ε₂ under 2, or under 5 if that zero is sharp. The strongest peak of energy loss can lie far higher. Over 8 eV ε₁ often grazes zero, so the plasmon can be many eV wide, and another zero could have counted. Its energy hasn't been tested against measurement.", "The remaining notes are on the crystal's structure and ground state.", "r²SCAN can give a metal moments that are too large, or that the real one lacks, and can choose the wrong order."], "caution": "The crystal's structure or ground state is in some doubt; see the notes after the results.", "values": {"unscreened_plasma_energy_of_free_electrons_eV": 4.28, "least_unscreened_plasma_energy_over_polarisations_eV": 4.21, "polarisation_of_plasmon_and_onset": "none, as they are those of the mean ε", "lowest_plasmon_eV": 18.58, "interband_onset_eV": null, "reflectance_percent": {"450 nm": 52, "550 nm": 66, "633 nm": 69, "650 nm": 68}, "permittivity_at_633_nm": {"ε1": -13, "ε2": 31}, "interband_ε2": {"0.5 eV": 55, "0.75 eV": 37, "1 eV": 42, "1.25 eV": 37, "1.5 eV": 32, "2 eV": 27, "3 eV": 13, "5 eV": 8.0}, "plasmonic_quality_−ε1/ε2_at_633_nm": 0.44, "colour_CIELAB": {"L*": 85, "a*": -1, "b*": 11, "C*": 11}, "sunlight_absorbed_by_an_opaque_piece_percent": 37, "daylight_through_a_10_nm_film_percent": 21, "width_of_hyperbolic_range_eV": 0.0, "absorption_of_a_small_sphere_in_water_um2_per_um3": {"400 to 700 nm": 16, "700 to 1350 nm": 3.9}, "mean_interband_ε2_from_800_to_2500_nm": 39}, "structure": {"cell": {"a": 3.649, "c": 7.276}, "sites": [["Fe", "1a", 0, 0, 0], ["Fe", "1b", 0, 0, 0.5], ["Fe", "4i", 0, 0.5, 0.2503], ["Ga", "1c", 0.5, 0.5, 0], ["Ge", "1d", 0.5, 0.5, 0.5]], "relaxed_in": "r²SCAN", "starting_structure": "a guess, made by putting other elements into another crystal's structure, and relaxing or resizing it with learned potentials"}, "ground_state": {"method": "r²SCAN", "program": "dft", "energy_above_hull_meV_per_atom": 0, "magnetic_order": "ferromagnetic"}, "notes_on_the_results": {"notes": ["The free electrons' plasma energy is 4.28 eV (4.3 across c and 4.2 along c). The mean ε₁ first rises through zero at 0.83 eV, but with an ε₂ of 40 that is too damped to count as a plasmon. The lowest zero that is sharp, or has little loss, is the plasmon at 18.58 eV.", "The mean ε₂ of the transitions between bands is already over 1 at 0.3 eV, the lowest energy that is looked at, so no onset is given. A clear window, in which it stays under 1 just above the plasmon, is looked for only where the plasmon lies under 5 eV.", "Between 0.5 and 5 eV, a small sphere of it in water absorbs with its most prominent peak at 4.04 eV, where its cross-section for each volume is 53 μm² per μm³ and ε is −0.82 + 7.0i. The sphere's plasmon needs ε₁ near −3.5 and a small ε₂.", "From 1.05 eV to 1.30 eV, ε₁ is negative for one polarisation and positive for another, and that is the widest of several such stretches. But to count as hyperbolic it has to be larger in size than ε₂ in both, and no such range is 0.05 eV wide. Within that stretch it comes nearest at 1.12 eV, where ε is −0.86 + 40i across c and 2.9 + 43i along c.", "The remaining notes are on the crystal's structure and ground state.", "Learned potentials relaxed some other structures of this formula and put them higher, and DFT didn't calculate them, so one may still be lower."]}, "run_times": {"this_property": ["r²SCAN single point with independent-particle optics (8 atoms, 968 k-points, 62 empty bands, spin-polarised): 57 min on 4 vCPUs (AMD EPYC)."]}}